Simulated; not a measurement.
{"material": "amorphous La₀.₉Ti₀.₁O₁.₅₅ on monolayer WSe₂", "family": "amorphous insulators on monolayer channels", "design": {"channel": "WSe2", "host": "La", "guest": "Ti", "share": 0.1, "nitrogen": 0}, "what": "one periodic stack of amorphous La₀.₉Ti₀.₁O₁.₅₅ and monolayer WSe₂, with two interfaces", "formula": "La38Ti4W12H8O69Se24", "method": "A stack is periodic, with one perfect trigonal prismatic sheet of 12 formula units between the two faces of a film of the insulator. The film was melted and quenched alone by the learned potential PET-MAD, with every mass set to 25 u, and four hydrogens on each face, which extra anions balance (two H₂O in an oxide). Restraints kept it within 21 Å, the anions apart, and each hydrogen on an anion near its face. That potential, with D3's dispersion, laid the sheet on the film and set the stack's height. Then r²SCAN+rVV10 relaxed its atoms for up to about eight steps at Γ, and r²SCAN at one other k-point lined up the sheet and the film's middle by the potentials at their atoms. The insulator's edges are medians over 6 cells of the glass alone, which PET-MAD quenched and r²SCAN relaxed. They are from PBE0 with 1/ε∞ of exact exchange, in one snapshot of PET-MAD's zero-point and 300 K vibrations. The sheet is cut from the 2H crystal, as r²SCAN+rVV10 relaxes that. Its edges are the free sheet's in HSE06, each moved as spin–orbit coupling moves r²SCAN's. The code is our DFT code, but for the crystal, the spin–orbit shifts and the glass's ε∞, which are VASP's.", "check_against_measurements": {"summary": "This method failed its check, against 20 barriers for holes by photoemission on MoS₂ and WS₂ of one or more layers. A change of insulator was 1.31 eV off (root mean square), where 0.5 was allowed and predicting no change gives 1.28. The values were 1.0 eV off, and the worst, one each of TiO₂ and ZnO, 2.5 eV. Three changes of channel on silica were 0.95 eV off, against 0.57. Six conduction edges by internal photoemission were from 0.4 eV too low to 1.4 eV too high. These figures are from before hydrogen was tethered to the anions in the melt. The channel's gap, which the barrier for electrons subtracts, is unchecked, as are the density, the permittivity and the bonds.", "properties": {}}, "caveats": ["The barriers rest on the dipoles of the film's faces, which the potential and the assumed amount of hydrogen set, and the standard errors leave that out. The potential feels no long-range field, and nothing keeps a film unpolarised. So a stack's barriers are for the film's middle, between faces whose own can differ by 2 eV. An insulator that is grown on a sheet may meet it quite differently, and its screening of the sheet's gap isn't included.", "A stack has a gap if r²SCAN gives it over 0.3 eV at its one k-point. The others are averaged in, and the mean is unsound if they are the majority.", "By our own rule, a cell is partly crystallised if its cations' strongest Bragg peak is over half a perfect crystal's. Glassy ones have 0.15 to 0.4 of it, and some lie between.", "The hybrid's gaps of these glasses can miss those of real films by about 2 eV either way. Silica's is 9.9 eV against a measured 8.9 (Afanas'ev and Stesmans, 2000).", "The quick quench leaves defects in some films, such as molecules of water, or silicon with under four anions."], "this_stack": {"electron_barrier_ev": 3.403, "hole_barrier_ev": -0.048, "r2scan_gap_at_one_k_point_ev": 0.99}, "mean_of_all_stacks": {"electron_barrier_ev": 3.051, "hole_barrier_ev": 0.302, "percent_with_a_gap": 100.0}, "partly_crystallised": false, "strongest_bragg_peak_of_the_cations": 0.343, "closest_pair_across_without_hydrogen": {"atoms": "Se–O", "angstrom": 3.01}, "hydrogens_on_no_anion": 0, "oxygens_with_two_or_more_hydrogens": 0, "quench_ps": 15.0, "structure_from_learned_potential": {"lattice_angstrom": [[11.424, 0.0, 0.0], [-5.712, 9.894, 0.0], [0.0, 0.0, 25.405]], "sites_fractional": [["W", 0.1556, 0.6615, 0.0655], ["Se", 0.8217, 0.3244, 0.0023], ["Se", 0.8238, 0.3293, 0.1308], ["W", 0.3209, 0.9934, 0.0665], ["Se", 0.9902, 0.6616, 0.9994], ["Se", 0.9897, 0.6628, 0.1307], ["W", 0.1563, 0.1617, 0.0654], ["Se", 0.8236, 0.83, 0.9993], ["Se", 0.8219, 0.8268, 0.1303], ["W", 0.3215, 0.4939, 0.0653], ["Se", 0.9887, 0.161, 1.0], ["Se", 0.9899, 0.1608, 0.1312], ["W", 0.4895, 0.8299, 0.0668], ["Se", 0.1549, 0.4945, 0.0], ["Se", 0.1565, 0.4954, 0.1308], ["W", 0.4857, 0.3275, 0.0651], ["Se", 0.1572, 0.9954, 0.9999], ["Se", 0.1541, 0.9944, 0.1312], ["W", 0.6551, 0.6641, 0.0642], ["Se", 0.3213, 0.3277, 0.9992], ["Se", 0.3216, 0.3281, 0.1311], ["W", 0.8218, 0.9947, 0.0657], ["Se", 0.4868, 0.6643, 0.0007], ["Se", 0.489, 0.6608, 0.1309], ["W", 0.6562, 0.1591, 0.0671], ["Se", 0.3233, 0.829, 0.001], ["Se", 0.3209, 0.827, 0.132], ["W", 0.8239, 0.4962, 0.0652], ["Se", 0.4905, 0.16, 0.0023], ["Se", 0.4878, 0.1623, 0.1309], ["W", 0.9897, 0.8285, 0.0649], ["Se", 0.6552, 0.4938, 0.0001], ["Se", 0.6522, 0.4966, 0.1278], ["W", 0.9905, 0.3278, 0.066], ["Se", 0.6552, 0.9945, 0.0005], ["Se", 0.657, 0.9943, 0.1331], ["O", 0.4984, 0.3297, 0.2809], ["O", 0.1175, 0.3952, 0.6679], ["O", 0.664, 0.0401, 0.427], ["O", 0.8418, 0.6571, 0.5566], ["O", 0.9038, 0.9837, 0.4351], ["Ti", 0.9468, 0.2648, 0.6482], ["O", 0.1805, 0.2952, 0.5597], ["La", 0.1078, 0.2165, 0.386], ["O", 0.7443, 0.525, 0.656], ["O", 0.929, 0.9863, 0.8416], ["O", 0.8074, 0.2713, 0.6795], ["La", 0.807, 0.789, 0.4975], ["La", 0.3359, 0.8564, 0.6191], ["O", 0.0086, 0.485, 0.8044], ["O", 0.5655, 0.6006, 0.5274], ["O", 0.5038, 0.7783, 0.8371], ["Ti", 0.7399, 0.9461, 0.3995], ["La", 0.907, 0.1057, 0.2638], ["La", 0.4596, 0.9377, 0.3617], ["O", 0.3, 0.5432, 0.4982], ["O", 0.3456, 0.1441, 0.5374], ["La", 0.5929, 0.5965, 0.6193], ["O", 0.0522, 0.5504, 0.5091], ["La", 0.4791, 0.6202, 0.3792], ["O", 0.2241, 0.4593, 0.3582], ["O", 0.6696, 0.9712, 0.7168], ["La", 0.4957, 0.7576, 0.7444], ["La", 0.6755, 0.6098, 0.2712], ["O", 0.1784, 0.9006, 0.8319], ["La", 0.8118, 0.2689, 0.381], ["O", 0.8368, 0.4395, 0.8891], ["La", 0.3062, 0.5421, 0.8563], ["La", 0.626, 0.2237, 0.2553], ["O", 0.6174, 0.8611, 0.3443], ["La", 0.0094, 0.6611, 0.8449], ["La", 0.5411, 0.1217, 0.5063], ["La", 0.157, 0.4978, 0.5735], ["La", 0.611, 0.2873, 0.6423], ["O", 0.4342, 0.5419, 0.2856], ["O", 0.6669, 0.5858, 0.3591], ["O", 0.0363, 0.9757, 0.5429], ["La", 0.3226, 0.3695, 0.729], ["O", 0.7717, 0.4791, 0.2301], ["La", 0.1982, 0.9875, 0.4822], ["O", 0.7199, 0.7886, 0.7727], ["La", 0.5245, 0.3037, 0.3808], ["O", 0.1361, 0.2568, 0.2836], ["Ti", 0.8387, 0.5903, 0.3705], ["O", 0.3888, 0.1529, 0.8847], ["O", 0.7397, 0.9489, 0.5357], ["O", 0.8503, 0.274, 0.2729], ["O", 0.5965, 0.1569, 0.3386], ["La", 0.74, 0.6007, 0.742], ["O", 0.9763, 0.524, 0.3722], ["La", 0.9583, 0.7352, 0.6321], ["O", 0.4059, 0.3077, 0.6478], ["O", 0.7707, 0.6185, 0.8356], ["O", 0.178, 0.1698, 0.4604], ["O", 0.224, 0.691, 0.8735], ["La", 0.7195, 0.7871, 0.8596], ["O", 0.8764, 0.1014, 0.3498], ["O", 0.9446, 0.1051, 0.653], ["O", 0.6837, 0.3168, 0.4437], ["O", 0.0001, 0.7142, 0.7374], ["O", 0.5205, 0.5703, 0.7099], ["O", 0.4394, 0.9974, 0.7783], ["O", 0.6563, 0.1477, 0.8583], ["O", 0.4812, 0.7523, 0.6055], ["O", 0.3674, 0.7393, 0.4124], ["La", 0.6965, 0.9563, 0.6253], ["O", 0.2875, 0.5424, 0.7661], ["La", 0.8954, 0.0051, 0.7481], ["O", 0.3736, 0.8917, 0.5241], ["O", 0.6354, 0.3575, 0.7642], ["O", 0.1352, 0.3144, 0.8707], ["La", 0.109, 0.5668, 0.7207], ["O", 0.3012, 0.7764, 0.7094], ["La", 0.9297, 0.2922, 0.856], ["O", 0.3958, 0.0765, 0.4249], ["La", 0.488, 0.7656, 0.507], ["O", 0.1838, 0.938, 0.6475], ["O", 0.5434, 0.0566, 0.6205], ["O", 0.8717, 0.6554, 0.4392], ["La", 0.829, 0.4825, 0.5094], ["O", 0.0051, 0.3009, 0.438], ["O", 0.9339, 0.2927, 0.5783], ["La", 0.1518, 0.556, 0.4317], ["O", 0.5213, 0.549, 0.8898], ["O", 0.3761, 0.3485, 0.8123], ["La", 0.9705, 0.142, 0.5134], ["O", 0.4048, 0.3998, 0.4147], ["La", 0.6674, 0.1551, 0.7585], ["O", 0.1545, 0.1099, 0.7534], ["O", 0.7442, 0.4181, 0.3343], ["O", 0.8737, 0.1787, 0.7804], ["O", 0.176, 0.5375, 0.2578], ["O", 0.4544, 0.9844, 0.2637], ["La", 0.1712, 0.1324, 0.8461], ["O", 0.6438, 0.7819, 0.4381], ["La", 0.5772, 0.3787, 0.8481], ["O", 0.8382, 0.8638, 0.2636], ["La", 0.371, 0.3757, 0.5042], ["O", 0.9129, 0.6878, 0.3118], ["La", 0.1991, 0.1347, 0.612], ["O", 0.6469, 0.3166, 0.5562], ["La", 0.3885, 0.917, 0.8608], ["La", 0.2224, 0.9332, 0.7422], ["Ti", 0.2468, 0.4478, 0.2879], ["O", 0.7722, 0.7927, 0.6487], ["La", 0.973, 0.5203, 0.2783], ["O", 0.1064, 0.6417, 0.6259], ["H", 0.4072, 0.9184, 0.2366], ["H", 0.4134, 0.3158, 0.2679], ["H", 0.9026, 0.8447, 0.281], ["H", 0.7867, 0.493, 0.1927], ["H", 0.826, 0.4474, 0.9262], ["H", 0.3893, 0.1541, 0.9226], ["H", 0.526, 0.5449, 0.9275], ["H", 0.6554, 0.1784, 0.8935]]}, "structure_after_r2scan": {"lattice_angstrom": [[11.424, 0.0, 0.0], [-5.712, 9.894, 0.0], [0.0, 0.0, 25.405]], "sites_fractional": [["W", 0.1607, 0.666, 0.0626], ["Se", 0.8258, 0.3293, 0.999], ["Se", 0.83, 0.3338, 0.1292], ["W", 0.3252, 0.9986, 0.0647], ["Se", 0.9929, 0.6653, 0.9969], ["Se", 0.994, 0.6673, 0.1281], ["W", 0.1596, 0.1661, 0.0631], ["Se", 0.8265, 0.8346, 0.9966], ["Se", 0.8255, 0.8314, 0.1285], ["W", 0.3252, 0.4998, 0.0627], ["Se", 0.9926, 0.1658, 0.9971], ["Se", 0.994, 0.1665, 0.1292], ["W", 0.4922, 0.8349, 0.065], ["Se", 0.1596, 0.5001, 0.996], ["Se", 0.1609, 0.5006, 0.1289], ["W", 0.4912, 0.333, 0.0633], ["Se", 0.1609, 0.9998, 0.9973], ["Se", 0.1572, 0.9989, 0.1294], ["W", 0.6586, 0.6681, 0.062], ["Se", 0.3253, 0.3325, 0.9969], ["Se", 0.3249, 0.3335, 0.1291], ["W", 0.8262, 0.9993, 0.0636], ["Se", 0.4913, 0.6715, 0.998], ["Se", 0.4922, 0.6657, 0.1292], ["W", 0.6612, 0.1651, 0.0655], ["Se", 0.3272, 0.8348, 0.9979], ["Se", 0.3237, 0.8314, 0.1304], ["W", 0.8253, 0.4988, 0.0631], ["Se", 0.496, 0.165, 0.0003], ["Se", 0.4923, 0.1674, 0.13], ["W", 0.9925, 0.8333, 0.0625], ["Se", 0.6584, 0.4987, 0.997], ["Se", 0.656, 0.5019, 0.1272], ["W", 0.9957, 0.3338, 0.0632], ["Se", 0.659, 0.9998, 0.9985], ["Se", 0.661, 0.9987, 0.1312], ["O", 0.4963, 0.3197, 0.2809], ["O", 0.1093, 0.3953, 0.666], ["O", 0.6632, 0.0304, 0.4289], ["O", 0.8348, 0.6452, 0.5573], ["O", 0.9012, 0.9738, 0.4385], ["Ti", 0.9388, 0.2689, 0.6448], ["O", 0.1783, 0.2935, 0.5611], ["La", 0.1255, 0.2214, 0.3895], ["O", 0.7465, 0.5267, 0.6583], ["O", 0.9214, 0.0206, 0.8431], ["O", 0.7982, 0.2732, 0.6758], ["La", 0.8041, 0.7794, 0.498], ["La", 0.3337, 0.8588, 0.6198], ["O", 0.0511, 0.4988, 0.8176], ["O", 0.5622, 0.5994, 0.529], ["O", 0.4957, 0.788, 0.8347], ["Ti", 0.7401, 0.9364, 0.4016], ["La", 0.9097, 0.0895, 0.2695], ["La", 0.4619, 0.9352, 0.3665], ["O", 0.3004, 0.5375, 0.4979], ["O", 0.338, 0.1351, 0.5433], ["La", 0.5944, 0.5954, 0.6199], ["O", 0.0598, 0.5588, 0.5099], ["La", 0.4757, 0.6114, 0.3792], ["O", 0.2182, 0.4588, 0.354], ["O", 0.6663, 0.9818, 0.7161], ["La", 0.4961, 0.7612, 0.7419], ["La", 0.6745, 0.5821, 0.2763], ["O", 0.1726, 0.9085, 0.8357], ["La", 0.8136, 0.2572, 0.3842], ["O", 0.8103, 0.4134, 0.8864], ["La", 0.2848, 0.5523, 0.8532], ["La", 0.6297, 0.2171, 0.2592], ["O", 0.6214, 0.8563, 0.3451], ["La", 0.0116, 0.666, 0.8466], ["La", 0.5361, 0.1158, 0.5125], ["La", 0.161, 0.5019, 0.5741], ["La", 0.6064, 0.291, 0.6398], ["O", 0.4334, 0.5297, 0.2848], ["O", 0.6611, 0.5637, 0.3645], ["O", 0.0297, 0.9594, 0.5488], ["La", 0.323, 0.3738, 0.7273], ["O", 0.7818, 0.4719, 0.2265], ["La", 0.1964, 0.9767, 0.4873], ["O", 0.7247, 0.8011, 0.7729], ["La", 0.5242, 0.2972, 0.3836], ["O", 0.1447, 0.2455, 0.2848], ["Ti", 0.8401, 0.5783, 0.374], ["O", 0.3939, 0.1647, 0.887], ["O", 0.7349, 0.9401, 0.5362], ["O", 0.8508, 0.2588, 0.2731], ["O", 0.5976, 0.1535, 0.3421], ["La", 0.747, 0.6115, 0.7426], ["O", 0.9702, 0.5092, 0.3741], ["La", 0.9581, 0.7405, 0.6286], ["O", 0.4047, 0.3138, 0.6478], ["O", 0.7714, 0.6324, 0.8408], ["O", 0.1726, 0.1607, 0.4658], ["O", 0.2275, 0.7119, 0.8854], ["La", 0.7142, 0.8009, 0.8583], ["O", 0.8835, 0.0929, 0.3531], ["O", 0.9367, 0.1082, 0.648], ["O", 0.6921, 0.3187, 0.443], ["O", 0.0036, 0.7049, 0.7492], ["O", 0.525, 0.5735, 0.7116], ["O", 0.435, 0.0202, 0.7784], ["O", 0.6593, 0.1324, 0.8591], ["O", 0.4747, 0.7497, 0.6081], ["O", 0.3684, 0.733, 0.4126], ["La", 0.6938, 0.9553, 0.6239], ["O", 0.2889, 0.5474, 0.7622], ["La", 0.8938, 0.0195, 0.7454], ["O", 0.3613, 0.8851, 0.5249], ["O", 0.6419, 0.3718, 0.768], ["O", 0.1382, 0.3183, 0.8804], ["La", 0.1099, 0.568, 0.7221], ["O", 0.2993, 0.7817, 0.7121], ["La", 0.9298, 0.2758, 0.8559], ["O", 0.3954, 0.0731, 0.4273], ["La", 0.4868, 0.7618, 0.5072], ["O", 0.1831, 0.9386, 0.6502], ["O", 0.5501, 0.064, 0.6075], ["O", 0.8745, 0.6466, 0.4412], ["La", 0.8317, 0.4736, 0.5116], ["O", 0.009, 0.2965, 0.4397], ["O", 0.9284, 0.3011, 0.5749], ["La", 0.1529, 0.5506, 0.4333], ["O", 0.5108, 0.5627, 0.89], ["O", 0.3646, 0.3419, 0.8116], ["La", 0.9694, 0.135, 0.5147], ["O", 0.3864, 0.3828, 0.4136], ["La", 0.666, 0.1666, 0.7577], ["O", 0.1444, 0.1105, 0.7511], ["O", 0.7449, 0.4122, 0.3278], ["O", 0.8854, 0.2059, 0.7737], ["O", 0.1667, 0.5119, 0.249], ["O", 0.4609, 0.977, 0.265], ["La", 0.1724, 0.1386, 0.8446], ["O", 0.6402, 0.7711, 0.4383], ["La", 0.5721, 0.3943, 0.848], ["O", 0.8362, 0.8445, 0.2577], ["La", 0.3697, 0.3683, 0.5071], ["O", 0.914, 0.6805, 0.3162], ["La", 0.1916, 0.1326, 0.6151], ["O", 0.6259, 0.3275, 0.5541], ["La", 0.3947, 0.9342, 0.8603], ["La", 0.214, 0.9318, 0.744], ["Ti", 0.2458, 0.4361, 0.2855], ["O", 0.7762, 0.7937, 0.6519], ["La", 0.9731, 0.5047, 0.2818], ["O", 0.1096, 0.6472, 0.6276], ["H", 0.4172, 0.9013, 0.2414], ["H", 0.4082, 0.3048, 0.2713], ["H", 0.9009, 0.8277, 0.2764], ["H", 0.8089, 0.5, 0.1908], ["H", 0.8091, 0.452, 0.9199], ["H", 0.3823, 0.1655, 0.9245], ["H", 0.4817, 0.5185, 0.9236], ["H", 0.6737, 0.2077, 0.8813]]}, "definitions": "The barrier for holes is the channel's valence edge less the insulator's, and that for electrons is the insulator's conduction edge less the channel's. By our own rule, the glass's valence edge passes over one filled level for every 20 anions, which in oxides usually puts it 0.2 to 0.7 eV under the highest, and with nitrogen can put it further. Its conduction edge passes over up to as many empty levels that are spread over fewer than ten atoms.", "run_times": ["r²SCAN and HSE06 on the channel in our DFT code, 2 runs (3 to 12 atoms): 24 to 45 s each on 16 vCPUs (AMD EPYC, Intel Xeon).", "melt, quench and vibrations of the glass with PET-MAD, 6 runs (92 atoms): 1,781 to 1,910 s each on 4 vCPUs (AMD EPYC).", "r²SCAN relaxation of the glass in our DFT code, 6 runs (92 atoms): 167 to 620 s each on 16 vCPUs (AMD EPYC).", "levels of the glass in our DFT code, once with HSE06 and twice with dielectric-dependent PBE0, 6 runs (92 atoms): 241 to 458 s each on 16 vCPUs (AMD EPYC, Intel Xeon).", "melt and quench of the film with PET-MAD, 16 runs (119 atoms): 1,855 to 2,255 s each on 4 vCPUs (AMD EPYC).", "relaxation of the sheet on the film with PET-MAD and D3, 16 runs (155 atoms): 254 to 680 s each on 4 vCPUs (AMD EPYC).", "r²SCAN+rVV10 relaxation of the stack in our DFT code, 15 runs (155 atoms): 105 to 240 s each on 16 vCPUs (AMD EPYC, Intel Xeon).", "r²SCAN+rVV10 relaxation of the stack in our DFT code, with no result as it stopped with an error, 2 runs: 330 to 452 s each on 16 vCPUs (AMD EPYC)."]}